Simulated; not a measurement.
{"formula": "ZnAl", "space_group": "Cm", "property": "optical response and colour of a metal", "method": {"name": "r²SCAN", "program": "dft", "known_error": "In our tests on 21 metals, its reflectance near 633 nm missed the measured one by 4 percentage points in the median, but by 19 to 28 in copper, TiN and AuAl₂, and in an earlier test by 38 in VN."}, "notes": ["The spectrum is that of independent particles, without local fields or spin–orbit coupling. The free electrons' damping isn't calculated, but taken as 0.1 eV. The transitions between bands are smeared by 0.1 eV, and their lifetimes, which would smooth peaks and dips, are left out.", "A reflectance is a flat surface's at normal incidence, and the colour is that of its mirror reflection in daylight. They and ε are means over polarisations. The film is free-standing and has that mean ε, and the sunlight is AM1.5G. The sphere is far smaller than the wavelength, and a value for a range is a mean over photon energy. The dip is the lowest clear local minimum from 390 to 750 nm, and its place is only rough.", "The lowest plasmon is taken as the first energy at which ε₁ rises through zero with an ε₂ under 2, or under 5 if that zero is sharp. The strongest peak of energy loss can lie far higher. Over 8 eV ε₁ often grazes zero, so the plasmon can be many eV wide, and another zero could have counted. Its energy hasn't been tested against measurement."], "caution": "The crystal's structure or ground state is in some doubt; see the notes after the results.", "values": {"unscreened_plasma_energy_of_free_electrons_eV": 10.93, "least_unscreened_plasma_energy_over_polarisations_eV": 10.68, "polarisation_of_plasmon_and_onset": "none, as they are those of the mean ε", "lowest_plasmon_eV": 14.5, "interband_onset_eV": null, "reflectance_percent": {"450 nm": 86, "550 nm": 79, "633 nm": 73, "650 nm": 74}, "permittivity_at_633_nm": {"ε1": -20, "ε2": 30}, "dip_in_reflectance": {"wavelength_nm": 630, "reflectance_percent": 73}, "interband_ε2": {"0.5 eV": 124, "0.75 eV": 42, "1 eV": 20, "1.25 eV": 12, "1.5 eV": 11, "2 eV": 30, "3 eV": 9.9, "5 eV": 1.5}, "plasmonic_quality_−ε1/ε2_at_633_nm": 0.67, "colour_CIELAB": {"L*": 91, "a*": -2, "b*": -5, "C*": 6}, "sunlight_absorbed_by_an_opaque_piece_percent": 13, "daylight_through_a_10_nm_film_percent": 9, "width_of_hyperbolic_range_eV": 0.0, "absorption_of_a_small_sphere_in_water_um2_per_um3": {"400 to 700 nm": 4.9, "700 to 1350 nm": 0.97}, "mean_interband_ε2_from_800_to_2500_nm": 32}, "structure": {"cell": {"a": 12.029, "b": 2.813, "c": 5.544, "beta": 102.3}, "sites": [["Zn", "2a", 0, 0, 0], ["Zn", "2a", -0.0007, 0, 0.5047], ["Zn", "2a", 0.3354, 0, 0.6702], ["Al", "2a", 0.3379, 0, 0.171], ["Al", "2a", 0.666, 0, 0.8353], ["Al", "2a", 0.6653, 0, 0.3348]], "relaxed_in": "r²SCAN", "starting_structure": "a calculated one from the Alexandria database"}, "ground_state": {"method": "r²SCAN", "program": "dft", "energy_above_hull_meV_per_atom": 37, "magnetic_order": "none"}, "notes_on_the_results": {"notes": ["The free electrons' plasma energy is 10.93 eV (11.2 nearly perpendicular to the ab plane, 10.9 at 3° from a and 10.7 along b). With the transitions between bands, the lowest plasmon lies at 14.50 eV, where the mean ε₁ rises through zero and ε₂, with the free electrons' part, is 0.41.", "Up to 8 eV, the mean ε₂ of the transitions between bands has a local peak of 34 at 2.2 eV. It is already over 1 at 0.3 eV, the lowest energy that is looked at, so no onset is given. A clear window, in which it stays under 1 just above the plasmon, is looked for only where the plasmon lies under 5 eV.", "At 633 nm, depending on the polarisation, the reflectance runs from 71 to 76%, a contrast of 5 points.", "Between 0.5 and 5 eV, a small sphere of it in water absorbs with its most prominent peak at 1.88 eV, where its cross-section for each volume is 5.5 μm² per μm³ and ε is −16 + 25i for the polarisation that absorbs most. By 5 eV that cross-section has risen further, to 33. The sphere's plasmon needs ε₁ near −3.5 and a small ε₂.", "The remaining notes are on the crystal's structure and ground state.", "Another structure of this formula, one from Alexandria in space group R-3m, lies 13 meV per atom below the crystal."]}, "run_times": {"this_property": ["r²SCAN single point with independent-particle optics (6 atoms, 756 k-points, 378-point k-mesh for the optics, 54 bands, k·p interpolation between the k-points): 1.7 min on 4 vCPUs (Intel Xeon)."]}}